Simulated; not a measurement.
{"formula": "Rb3Mg2SnBr9", "space_group": "P-3m1", "property": "electric field gradients and quadrupole couplings", "method": {"name": "r²SCAN+rVV10", "program": "dft", "known_error": "In our tests on 74 crystals, 83 quadrupole couplings of various elements lay typically 10% from the measured ones, and within 25% four times in five, though small ones can be far off."}, "notes": ["The gradients are for atoms at rest. Vzz is the tensor's principal value of largest size. A coupling is the size of eQVzz/h, for the isotope's tabulated quadrupole moment Q (Stone, IAEA, INDC(NDS)-0833, 2021). A site's number counts its element's sites in the structure's order.", "Spin–orbit coupling is left out, which can move the gradients at and beside Sn. In our tests it moved some heavy elements' by next to nothing, and Bi's in Bi₂Se₃ by over half.", "The remaining notes are on the crystal's structure and ground state.", "The gap of a halide in r²SCAN+rVV10 is typically 25 to 35% too narrow, by our tests."], "structure": {"cell": {"a": 7.687, "c": 9.498}, "sites": [["Rb", "1a", 0, 0, 0], ["Rb", "2d", "1/3", "2/3", 0.3289], ["Mg", "2d", "1/3", "2/3", 0.8453], ["Sn", "1b", 0, 0, 0.5], ["Br", "3e", 0.5, 0, 0], ["Br", "6i", 0.1737, 0.8263, 0.6805]], "relaxed_in": "r²SCAN+rVV10", "starting_structure": "a calculated one from the Alexandria database"}, "values": {"sites": {"Rb1": {"Vzz_1e21_V_per_m2": -0.017, "asymmetry": 0.0, "isotope": "87Rb", "quadrupole_coupling_size_MHz": 0.056, "highest_NQR_line_MHz": 0.028}, "Rb2": {"Vzz_1e21_V_per_m2": 0.177, "asymmetry": 0.0, "isotope": "87Rb", "quadrupole_coupling_size_MHz": 0.571, "highest_NQR_line_MHz": 0.285}, "Mg": {"Vzz_1e21_V_per_m2": 0.047, "asymmetry": 0.0, "isotope": "25Mg", "quadrupole_coupling_size_MHz": 0.226, "highest_NQR_line_MHz": 0.068}, "Sn": {"Vzz_1e21_V_per_m2": -0.45, "asymmetry": 0.0}, "Br1": {"Vzz_1e21_V_per_m2": 18.5, "asymmetry": 0.02, "Vzz_axis": "towards a neighbouring Mg", "isotope": "79Br", "quadrupole_coupling_size_MHz": 138, "highest_NQR_line_MHz": 69.0}, "Br2": {"Vzz_1e21_V_per_m2": 19.4, "asymmetry": 0.03, "Vzz_axis": "along its bonds to Mg and Sn", "isotope": "79Br", "quadrupole_coupling_size_MHz": 145, "highest_NQR_line_MHz": 72.3}}}, "ground_state": {"method": "r²SCAN+rVV10", "program": "dft", "energy_above_hull_meV_per_atom": 44, "magnetic_order": "none"}, "notes_on_the_results": {"notes": ["By Löwdin's projections, Br1's p orbital along the axis of Vzz holds 1.85 electrons, and the two across it 1.96 each on average; Br2's p orbital along the axis of Vzz holds 1.75 electrons, and the two across it 1.94 each on average. These counts move charge from anions to cations, so they compare only between sites with like neighbours, and to about 0.03 electron. In our tests an imbalance of under 0.2 electron followed the gradient poorly."]}, "run_times": {"this_property": ["r²SCAN+rVV10 single point with electric field gradients (15 atoms, 100 k-points): 29 s on 4 vCPUs (Intel Xeon).", "r²SCAN+rVV10 single point (15 atoms, 100 k-points): 47 s on 4 vCPUs (Intel Xeon).", "Together these used 5.1 vCPU-minutes."]}}